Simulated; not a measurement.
{"material": "amorphous Si₅₀Al₃₈B₁₂ oxynitride with 32% N", "family": "silicate glasses and oxynitrides", "design": {"base": "Si", "second": "B", "second_percent": 12, "third": "Al", "third_percent": 38, "fourth": null, "fourth_percent": 0, "nitrogen": 32}, "nominal_atomic_percent": {"Al": 15.15, "B": 4.78, "N": 19.24, "O": 40.89, "Si": 19.93}, "method": "One cell of this glass, which learned potentials quenched from the melt and DFT then relaxed. One cell's values scatter about the glass's. Springs kept the hot anions from pairing. So fast a quench leaves more disorder than a real glass has, and the composition may really crystallise or unmix. VASP then calculated the cells in r²SCAN+rVV10 at one k-point, without spin. A cell counts as relaxed if no force is over 0.15 eV/Å. A learned potential proposes how the ions follow a strain or a field, and directions in which it slides are pinned. That can leave one cell's modulus a fifth too high. The moduli are Voigt's averages, an upper bound. Neighbours are counted within 1.32 times the cation's usual distance to its three nearest anions, and their means are over the cations. The mean bond length averages each kind of bond's median. The formation energy is from the elements' crystals and molecules, whose runs had their own cutoff and k-meshes, with no correction. The electrons' responses are plain r²SCAN's. The spectrum is of independent electrons on a finer mesh, with the empty bands raised by HSE06's shift. Tauc's line is fitted where α is 30,000 to 200,000 per cm, and no gap is given where it ends well below the cells' lowest transitions. The index is at 633 nm, from ε∞ in a finite field, with that spectrum's dispersion.", "check_against_measurements": {"summary": "Against measurements on dense films and bulk glasses of oxides and oxynitrides, this method's mean error, and its root-mean-square error in a change, were: density 1% low and 5% (45 cases); Young's modulus 18% low and 21% (29 cases); index 1% high and 3% (34 cases); dielectric constant κ 3% low and 37% (76 cases); Tauc gap 13% low and 23% (31 cases, and 1 with no value). Over amorphous materials of all sorts, they were 1% high and 2% for 50 bond lengths, and 1% high and 13% for 53 coordination numbers. No formation energy or thermal conductivity was compared.", "properties": {"density": {"bar": "met", "least_change_taken_as_resolved": "12%"}, "Young's modulus": {"bar": "missed, with an error in a change of 21% (23% among films), against a bar of 11% and 64% for predicting no change", "least_change_taken_as_resolved": "26%"}, "refractive index": {"bar": "missed, with an error in a change of 4.1% among films, against a bar of 3.5% and 19% for predicting no change", "least_change_taken_as_resolved": "7%"}, "dielectric constant κ": {"bar": "missed, with an error in a change of 37% (45% among films), against a bar of 15% and 90% for predicting no change", "least_change_taken_as_resolved": "57%"}, "Tauc gap": {"bar": "missed, with an error in a change of 23%, against a bar of 9% and 39% for predicting no change", "least_change_taken_as_resolved": "26%"}, "mean bond length": {"bar": "missed, with an error in a change of 2.7% among films, against a bar of 2% and 22% for predicting no change", "least_change_taken_as_resolved": "4%"}, "mean coordination number": {"bar": "missed, with an error in a change of 13% (15% among films), against a bar of 10% and 69% for predicting no change", "least_change_taken_as_resolved": "17%"}}}, "caution": "Some of these results are doubtful; see the notes after them.", "atoms_in_the_cell": {"Al": 15, "B": 5, "N": 20, "O": 42, "Si": 21}, "density_g_per_cm3": 2.835, "youngs_modulus_gpa": 145.81, "mean_coordination": 4.049, "mean_bond_length_angstrom": 1.713, "formation_energy_ev_per_atom": -2.334, "bulk_modulus_gpa": 110.271, "shear_modulus_gpa": 56.974, "failures": [], "structure_from_the_learned_potential": {"cubic_cell_side_angstrom": 10.554, "positions_angstrom": {"Al": [[9.212, 3.572, 5.15], [4.235, 10.541, 4.895], [1.116, 10.483, 3.898], [5.116, 7.1, 2.556], [5.126, 9.205, 0.886], [7.644, 6.643, 8.082], [2.287, 7.477, 4.785], [7.076, 3.7, 8.906], [2.693, 3.499, 1.059], [10.167, 7.83, 3.497], [10.348, 7.094, 0.893], [2.366, 1.435, 6.743], [0.134, 9.859, 0.814], [5.714, 3.846, 1.975], [3.113, 0.467, 9.83]], "B": [[4.616, 2.934, 9.751], [5.349, 6.203, 6.672], [8.471, 3.505, 1.493], [4.529, 10.225, 7.666], [0.918, 1.223, 9.268]], "N": [[2.126, 4.494, 2.444], [10.31, 2.044, 9.327], [0.819, 8.713, 4.551], [2.282, 8.085, 6.539], [7.331, 4.381, 1.287], [5.872, 0.606, 4.361], [5.95, 9.753, 7.49], [4.513, 6.565, 7.796], [1.817, 5.466, 4.73], [2.883, 3.218, 6.405], [6.716, 5.648, 9.399], [6.579, 7.054, 6.471], [3.517, 7.098, 3.54], [5.948, 3.347, 3.76], [8.509, 10.545, 8.839], [5.158, 4.996, 5.954], [9.378, 0.589, 0.826], [0.012, 4.023, 6.416], [2.933, 0.427, 3.774], [5.05, 3.829, 8.59]], "O": [[1.499, 6.767, 0.702], [10.005, 8.531, 1.911], [5.705, 9.004, 2.604], [0.025, 6.266, 2.714], [6.361, 6.913, 1.266], [2.508, 1.835, 1.376], [5.637, 2.463, 6.283], [1.66, 3.735, 10.271], [7.121, 8.867, 4.883], [10.173, 4.759, 9.125], [4.579, 3.409, 0.554], [10.265, 0.891, 3.482], [4.004, 7.844, 0.929], [10.162, 3.879, 3.732], [10.285, 8.626, 10.007], [1.267, 0.232, 5.966], [2.053, 5.57, 7.45], [4.632, 8.862, 5.373], [7.989, 10.387, 2.905], [4.294, 1.716, 9.464], [8.046, 2.273, 5.16], [1.457, 10.061, 2.025], [7.597, 2.32, 9.836], [3.901, 0.451, 6.649], [9.004, 7.265, 4.619], [10.339, 9.066, 7.34], [4.639, 5.177, 2.541], [8.163, 3.934, 7.601], [1.982, 1.421, 8.434], [6.347, 6.37, 3.938], [3.839, 5.695, 10.233], [3.86, 9.871, 8.749], [7.982, 8.285, 8.581], [1.287, 0.173, 10.111], [8.266, 2.427, 2.326], [9.152, 6.269, 7.369], [6.273, 9.607, 10.238], [7.797, 4.995, 5.113], [3.863, 10.448, 0.922], [2.522, 7.648, 9.158], [9.713, 3.68, 0.884], [8.859, 6.448, 0.301]], "Si": [[8.868, 1.28, 9.921], [0.09, 3.563, 10.09], [7.615, 6.712, 5.011], [2.807, 0.447, 2.1], [2.904, 7.026, 0.045], [7.38, 5.922, 0.54], [9.053, 0.983, 2.422], [3.156, 5.482, 3.329], [6.682, 9.896, 3.624], [1.666, 4.522, 6.242], [2.787, 7.011, 7.71], [6.032, 8.74, 6.123], [0.986, 9.147, 6.242], [6.47, 2.101, 4.862], [7.016, 9.692, 8.846], [9.486, 9.12, 8.703], [4.977, 5.547, 9.1], [9.606, 4.729, 7.622], [4.534, 3.542, 6.78], [0.732, 4.925, 3.343], [6.194, 4.779, 4.566]]}}, "structure_relaxed_by_dft": {"cubic_cell_side_angstrom": 10.542, "positions_angstrom": {"Al": [[9.182, 3.581, 5.137], [4.228, 10.525, 4.902], [1.118, 10.472, 3.895], [5.11, 7.096, 2.562], [5.126, 9.193, 0.89], [7.647, 6.624, 8.075], [2.275, 7.459, 4.776], [7.059, 3.696, 8.89], [2.69, 3.495, 1.049], [10.158, 7.816, 3.484], [10.333, 7.094, 0.878], [2.366, 1.437, 6.741], [0.141, 9.842, 0.809], [5.709, 3.842, 1.975], [3.114, 0.465, 9.827]], "B": [[4.621, 2.917, 9.742], [5.33, 6.204, 6.66], [8.466, 3.511, 1.49], [4.519, 10.208, 7.67], [0.926, 1.227, 9.261]], "N": [[2.126, 4.474, 2.444], [10.308, 2.051, 9.314], [0.814, 8.707, 4.542], [2.273, 8.066, 6.528], [7.328, 4.388, 1.29], [5.875, 0.588, 4.377], [5.948, 9.748, 7.493], [4.499, 6.563, 7.787], [1.807, 5.464, 4.715], [2.872, 3.212, 6.379], [6.699, 5.64, 9.391], [6.576, 7.043, 6.475], [3.511, 7.102, 3.534], [5.933, 3.334, 3.755], [8.513, 10.529, 8.831], [5.137, 4.999, 5.94], [9.377, 0.591, 0.826], [0.003, 4.023, 6.399], [2.934, 0.441, 3.773], [5.033, 3.821, 8.579]], "O": [[1.496, 6.756, 0.722], [9.996, 8.524, 1.904], [5.703, 8.992, 2.608], [0.013, 6.249, 2.698], [6.343, 6.917, 1.259], [2.5, 1.828, 1.348], [5.634, 2.463, 6.277], [1.673, 3.743, 10.243], [7.121, 8.829, 4.877], [10.17, 4.772, 9.113], [4.577, 3.399, 0.563], [10.262, 0.898, 3.485], [3.998, 7.84, 0.926], [10.139, 3.87, 3.723], [10.281, 8.599, 9.994], [1.268, 0.229, 5.975], [2.039, 5.554, 7.442], [4.632, 8.849, 5.377], [7.995, 10.37, 2.913], [4.327, 1.688, 9.468], [8.04, 2.264, 5.16], [1.458, 10.046, 2.022], [7.595, 2.326, 9.818], [3.896, 0.451, 6.648], [9.003, 7.247, 4.605], [10.315, 9.04, 7.323], [4.638, 5.174, 2.551], [8.145, 3.964, 7.593], [2.002, 1.432, 8.44], [6.333, 6.375, 3.93], [3.83, 5.686, 10.231], [3.845, 9.845, 8.748], [7.967, 8.269, 8.581], [1.28, 0.155, 10.091], [8.254, 2.425, 2.318], [9.162, 6.283, 7.354], [6.278, 9.612, 10.242], [7.783, 4.995, 5.096], [3.866, 10.433, 0.932], [2.502, 7.629, 9.154], [9.716, 3.683, 0.883], [8.843, 6.45, 0.287]], "Si": [[8.867, 1.281, 9.909], [0.098, 3.568, 10.073], [7.6, 6.73, 5.002], [2.805, 0.45, 2.099], [2.895, 7.018, 0.053], [7.365, 5.923, 0.536], [9.049, 0.987, 2.422], [3.147, 5.485, 3.319], [6.684, 9.878, 3.623], [1.658, 4.514, 6.223], [2.77, 6.998, 7.704], [6.031, 8.728, 6.129], [0.982, 9.13, 6.234], [6.464, 2.092, 4.857], [7.016, 9.69, 8.847], [9.476, 9.096, 8.692], [4.961, 5.541, 9.089], [9.604, 4.737, 7.609], [4.523, 3.544, 6.761], [0.726, 4.909, 3.329], [6.173, 4.773, 4.552]]}}, "notes_on_the_results": {"known_limit": "Over the 6 cells of amorphous Si₅₀Al₃₈B₁₂ oxynitride with 32% N, 3 of the 29 B atoms have only two neighbours. The learned potential's fast quench often leaves such atoms, so boron's coordination here, and the properties that depend on it, needn't be a real glass's."}, "run_times": ["melt and quench on the learned potential PET-MAD-S 1.6 (with VASP's single points, to correct its pressure), 6 runs (98 to 103 atoms): 5,064 to 6,744 s each on 4 vCPUs (AMD EPYC).", "r²SCAN+rVV10 relaxation in VASP, 6 runs (98 to 103 atoms): 227 to 540 s each on 16 vCPUs (AMD EPYC, Intel Xeon).", "r²SCAN response to a field in VASP, 4 runs (98 to 103 atoms): 809 to 1,735 s each on 16 vCPUs (AMD EPYC).", "r²SCAN+rVV10 force constants in VASP, 4 runs (98 to 103 atoms): 384 to 766 s each on 16 vCPUs (AMD EPYC).", "r²SCAN+rVV10 elastic constants in VASP, 6 runs (98 to 103 atoms): 533 to 1,935 s each on 16 vCPUs (AMD EPYC).", "HSE06 levels in VASP, 4 runs (98 to 103 atoms): 105 to 137 s each on 16 vCPUs (AMD EPYC).", "r²SCAN optical spectrum in VASP, 4 runs (98 to 103 atoms): 380 to 875 s each on 16 vCPUs (AMD EPYC, Intel Xeon)."]}